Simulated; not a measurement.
{"series": "Al(N(CH3)2)(C2H5)*, on the clean faces of conductors", "what_changes": "the face", "about": "These values are gathered from the members' own records, and the series may have further members that aren't given here. A pair of members is compared in the methods that have both. The methods disagree on it if two put it in opposite orders, each by more than any stated margin, and it's otherwise too close to tell if one is within that margin. Signs are counted likewise. A percentage is null where the mean size is within the margin. Agreement between methods doesn't show that they're right.", "quantities": [{"quantity": "the energy of Al(solid) + 4 CH4(g) + NH3(g) → Al(N(CH3)2)(C2H5)* + 4 H2(g), in eV", "methods_and_checks": ["Plane-wave PAW DFT. rev-vdW-DF2 made the structures and vibrations, from starts that learned potentials proposed, and r²SCAN+rVV10, optB88-vdW and RPBE are single points on those structures. optB88-vdW is close kin to rev-vdW-DF2, so their agreement shows little, and RPBE has no dispersion, so it binds large fragments too weakly. A star marks what is adsorbed. Each fragment is alone in its cell on a clean face, where a film that grows is crowded and rough. Energies are electronic, with no zero-point energy unless they say so. Against 9 binding energies of H, O and small molecules on Ru, Rh and Ir, derived from measurements, the mean absolute error was 0.33 eV (29% of the mean size) in rev-vdW-DF2, 0.49 (43%) in r²SCAN+rVV10, 0.33 (29%) in optB88-vdW and 0.29 (25%) in RPBE. In rev-vdW-DF2, all of them were too strong. RPBE's error is mostly that of NH₃ and two alkanes, which it binds too weakly or not at all. In rev-vdW-DF2, 7 differences between them of over 0.2 eV (0.61 on average) were 25% off, and 100% had the right sign. So rev-vdW-DF2 missed our pass mark (0.2 eV and 25%, with differences under 50% off and 85% right in sign). Trends between faces are barely tested. No measured case had a halogen, a precursor or a large ligand, or was on Mo or a compound. In all 26 whole reactions that were checked against tabulated enthalpies (of metal halides, carbonyls and RuO₄), all four methods put the way from the gaseous precursor to the film too far uphill, by a mean 1.6 to 1.9 eV a molecule (47% to 57% of the mean size). Their spread doesn't show this error, and how it's shared among the steps is unknown."], "members": [{"member": "Al₃Sc(111)", "rev-vdW-DF2": 1.51, "r²SCAN+rVV10": 1.85, "optB88-vdW": 1.26, "RPBE": 3.11}, {"member": "Al₃Ta(110)", "rev-vdW-DF2": 1.43, "r²SCAN+rVV10": 1.72, "optB88-vdW": 1.24, "RPBE": 3.07}, {"member": "Al₃Ti(110)", "rev-vdW-DF2": 1.24, "r²SCAN+rVV10": 1.53, "optB88-vdW": 1.04, "RPBE": 2.86}, {"member": "D0₂₃-ZrAl₃(110)", "rev-vdW-DF2": 1.19, "r²SCAN+rVV10": 1.52, "optB88-vdW": 1.0, "RPBE": 2.81}, {"member": "γ-TiAl(110)", "rev-vdW-DF2": 1.15, "r²SCAN+rVV10": 1.41, "optB88-vdW": 0.95, "RPBE": 2.73}], "agreement": {"margin": 0.05, "all methods but RPBE": {"on_each_member's_sign": {"agree": 5, "disagree": 0}, "on_each_pair's_order": {"agree": 7, "disagree": 0, "too_close_to_tell": 3}}, "all methods": {"on_each_member's_sign": {"agree": 5, "disagree": 0}, "on_each_pair's_order": {"agree": 7, "disagree": 0, "too_close_to_tell": 3}}, "r²SCAN+rVV10 against rev-vdW-DF2": {"on_each_member's_sign": {"agree": 5, "disagree": 0}, "on_each_pair's_order": {"agree": 8, "disagree": 0, "too_close_to_tell": 2}, "mean_difference": 0.302, "mean_absolute_difference_as_percent_of_the_mean_size": 23.2, "mean_absolute_difference_in_changes_between_members_as_percent_of_their_mean_size": 20.8}, "optB88-vdW against rev-vdW-DF2": {"on_each_member's_sign": {"agree": 5, "disagree": 0}, "on_each_pair's_order": {"agree": 7, "disagree": 0, "too_close_to_tell": 3}, "mean_difference": -0.206, "mean_absolute_difference_as_percent_of_the_mean_size": 15.8, "mean_absolute_difference_in_changes_between_members_as_percent_of_their_mean_size": 13.5}, "RPBE against rev-vdW-DF2": {"on_each_member's_sign": {"agree": 5, "disagree": 0}, "on_each_pair's_order": {"agree": 7, "disagree": 0, "too_close_to_tell": 3}, "mean_difference": 1.61, "mean_absolute_difference_as_percent_of_the_mean_size": 123.6, "mean_absolute_difference_in_changes_between_members_as_percent_of_their_mean_size": 14.6}}}]}